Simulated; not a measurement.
{"subject": "Diffusion of one Mo adatom on Rh(111)", "series": ["Adatoms on Rh(111), in which the adatom changes", "Mo adatoms on metals' close-packed faces, in which the substrate's metal changes"], "substrate": "The cell has Rh₆₄ and one adatom, in 10.69 × 10.69 Å at 60°, and is 22.1 Å high. It was cut from the fcc crystal (a = 3.780 Å in PBEsol), with close-packed rows along x, and its lowest 32 atoms are held. The clean slab was relaxed in each semilocal method, also from one random shake, which found nothing lower by over 0.02 eV. No other reconstruction was tried, whatever the real face does.", "method": {"PBEsol": "Plane-wave PAW in the DFT code, with a cutoff of 420 eV (the middle of a smooth one), 3 × 3 k-points centred on Γ, Gaussian smearing of 0.15 eV extrapolated to zero, and a dipole correction. Sites and saddles were run without spin, unless a test of each found a lower magnetic state. Each site and saddle is converged to 0.03 eV/Å on DFT's own forces, and each saddle's DFT curvature along its path is negative or nearly zero, unless a doubt says otherwise. Forces had an SCF tolerance of 1e-6 eV an atom, which is looser than the default. Each energy had the default, and the program's search for lower electronic states. In a magnetic slab that search keeps the order of the slab's moments.", "r²SCAN+rVV10": "Converged in the same way at its own lattice constant (+0.2%), with a cutoff of 450 eV. Its points began at PBEsol's, and it had no search of its own for other sites or paths.", "RPBE": "Converged in the same way at its own lattice constant (+1.9%), with a cutoff of 420 eV. Its points began at PBEsol's, and it had no search of its own for other sites or paths.", "search": "The learned potential PET-MAD-S v1.6.0, corrected to this case's 12 PBEsol points, proposed the structures. From 6 unlike places it found 2 sites and traced 2 paths between sites, and 4 exchanges with one surface atom, of which DFT followed the lowest if it came within about 0.6 eV of the hops. Every energy here is DFT's, but which sites a saddle joins, and the stability of each point in other directions, rest on that corrected potential. An exchange that DFT didn't follow can still end far below the adatom's lowest site.", "left_out": "The energies have no zero-point or thermal part, and no spin–orbit coupling. The cell is neutral, and the surface has no defects but those named."}, "known_errors": ["Against 87 measured barriers on flat faces, mostly of metals, r²SCAN+rVV10's median error is 26% (0.08 eV), more often too high than too low, which misses our mark of 20%. Between cases that share an adatom or a substrate and differ by over 0.1 eV, it has the right order in 169 of 186 pairs, with a mean error of 47% of the mean difference. The measurements have errors too, and those of different laboratories sometimes differ severalfold. On the 67 that all three have, the median errors are 25% in r²SCAN+rVV10, 26% in PBEsol and 19% in RPBE.", "Against 26 measured adsorption energies of metal atoms, nearly all on metals, r²SCAN+rVV10's median error is 26% (0.53 eV; always guessing the measured median gives 15%), and it binds too strongly in 21. That misses our mark of 10%.", "A harder search from other starts, begun on another potential, was made for 24 random cases of this sort. It changed none of 31 barriers by over 0.03 eV, and 2 more had a value in only one of the searches. Rearranged structures are only met by chance, and it met one over 0.1 eV below the usual search's lowest in 1 of those cases. In one its lowest site was 1.6 eV (20%) higher.", "In 15 random cases on flat metals, two more layers with a finer k-mesh and more vacuum changed barriers by a mean of 0.01 eV (2% of their mean size) and at most 0.03 eV, and adsorption energies by a mean of 0.04 eV (1% or less of their mean size) and at most 0.14 eV. In 1 case the larger cell gave no barrier. In one more the two cells' lowest sites were unlike structures, 2.8 eV apart.", "In 11 random cases on flat metals, a wider cell changed barriers by a mean of 0.01 eV (3% of their mean size) and at most 0.07 eV, and adsorption energies by a mean of 0.04 eV (1% of their mean size) and at most 0.11 eV. In one more the two cells' lowest sites were unlike structures, 1.1 eV apart."], "meanings": "An adsorption energy is from the clean slab and the free atom, and is negative where the atom binds. A barrier for hopping is the highest saddle on the lowest route that was found from the adatom's lowest site to a copy of it, less that site's energy. A structure counts as rearranged, and not as a site, if an atom of the slab has left its place, or if the adatom lies over 2 Å below where it would touch the slab from above (by covalent radii).", "doubts": ["Some of these results are doubtful; see the notes after them."], "energies_eV": {"barrier for hopping, in the easiest direction": {"PBEsol": 0.448, "r²SCAN+rVV10": 0.437, "RPBE": 0.419}, "adsorption energy": {"PBEsol": -5.668, "r²SCAN+rVV10": -4.524, "RPBE": -4.334}}, "agreement_between_methods": ["The barrier for hopping spans 0.029 eV among these 3 methods, or 7% of their mean size.", "The adsorption energy spans 1.334 eV among these 3 methods, or 28% of their mean size.", "They agree on the sign of each energy that more than one of them gives."], "rates_per_second": {"about": "At 25, 100, 250 and 400 °C, for crossing one copy of that saddle from the site that its barrier counts from, by transition-state theory with no tunnelling or recrossing. Every method takes PBEsol's prefactors, which treat the adatom alone, on a held slab, as a quantum harmonic oscillator. The prefactors haven't been checked against measurements, and an error of 0.1 eV in a barrier changes a rate 49-fold at 25 °C and 5.6-fold at 400 °C.", "hopping, in the easiest direction": {"prefactor": "3.5e12, 3.5e12, 3.5e12, 3.5e12 (from vibrations of 4.2, 4.2 and 7.5 THz at the site, and 5.1 and 7.3 THz across the saddle)", "PBEsol": "9.5e4, 3.1e6, 1.7e8, 1.6e9", "r²SCAN+rVV10": "1.5e5, 4.4e6, 2.2e8, 1.9e9", "RPBE": "2.9e5, 7.7e6, 3.2e8, 2.6e9", "fastest_over_slowest": "3.1, 2.5, 1.9, 1.6"}}, "routes_in_PBEsol": {"barrier for hopping, in the easiest direction": "Routes of this height span the whole plane. On the corrected potential one of them has 2 moves, of 1.5 and 1.5 Å, and advances by (1.3, 2.3) Å."}, "sites_and_saddles_in_PBEsol": {"lowest site": {"place": "an hcp hollow (above an atom of the second layer)", "nearest_neighbours_A": "3 Rh at 2.28", "height_over_the_clean_slab's_outermost_atom_A": 1.65, "most_displaced_atom_of_the_slab": "Rh, by 0.16 Å", "adatom's_Bader_charge_e": 0.71, "adatom's_Hirshfeld_moment_muB": 0.0, "change_in_the_work_function_eV": -0.8, "atoms_around_the_adatom_A": "Mo 0.00 0.00 0.00; Rh 1.45 0.84 -1.55; Rh 0.00 -1.67 -1.55; Rh -1.45 0.84 -1.55; Rh 2.70 -1.56 -1.63; Rh 0.00 3.11 -1.63; Rh -2.70 -1.56 -1.63; Rh 0.00 0.00 -3.77"}, "saddle of the hop": {"energy_over_the_lowest_site_eV": 0.448, "place": "a bridge", "nearest_neighbours_A": "2 Rh at 2.22, 1 Rh at 2.64", "height_over_the_clean_slab's_outermost_atom_A": 1.66, "most_displaced_atom_of_the_slab": "Rh, by 0.20 Å", "adatom's_Bader_charge_e": 0.69, "adatom's_Hirshfeld_moment_muB": 0.0, "change_in_the_work_function_eV": -0.78, "adatom's_rough_share_of_the_motion_along_the_path": 0.89, "atoms_around_the_adatom_A": "Mo 0.00 0.00 0.00; Rh 1.53 -0.08 -1.62; Rh -1.52 -0.08 -1.62; Rh 0.00 2.17 -1.49; Rh 0.00 -2.38 -1.56; Rh 0.00 -0.87 -3.79; Rh -2.72 2.24 -1.65; Rh 2.72 2.24 -1.65; Rh -2.70 -2.44 -1.66; Rh 2.70 -2.44 -1.66"}, "other site 1": {"energy_over_the_lowest_site_eV": 0.21, "place": "an fcc hollow (above no atom of the second layer)", "nearest_neighbours_A": "3 Rh at 2.28", "height_over_the_clean_slab's_outermost_atom_A": 1.7, "most_displaced_atom_of_the_slab": "Rh, by 0.18 Å", "adatom's_Bader_charge_e": 0.71, "adatom's_Hirshfeld_moment_muB": 0.0, "change_in_the_work_function_eV": -0.77, "atoms_around_the_adatom_A": "Mo 0.00 0.00 0.00; Rh 0.00 1.66 -1.56; Rh -1.44 -0.83 -1.56; Rh 1.44 -0.83 -1.56; Rh 2.71 1.56 -1.68; Rh -2.71 1.56 -1.68; Rh 0.00 -3.13 -1.68; Rh 0.00 -1.53 -3.84; Rh 1.33 0.77 -3.84; Rh -1.33 0.77 -3.84"}}, "clean_surface": {"work_function_eV": {"PBEsol": 5.29, "r²SCAN+rVV10": 5.21, "RPBE": 4.95}, "top_layer's_d_band_centre_from_the_Fermi_level_eV": {"PBEsol": {"Rh": -1.87}}, "largest_Hirshfeld_moment_of_an_atom_muB": {"PBEsol": 0.0, "r²SCAN+rVV10": 0.5, "RPBE": 0.0}}, "free_atom": {"moment_muB": {"PBEsol": 6.0, "r²SCAN+rVV10": 6.0, "RPBE": 6.0}}, "notes_on_the_results": {"doubts": ["The clean slab is magnetic in r²SCAN+rVV10 (up to 0.50 μB on an atom), but not in PBEsol and RPBE. That magnetism may be an error of the functional, which its values then carry."]}, "run_times": ["r²SCAN+rVV10 relaxation of a bulk metal in the DFT code (1 atoms): 9 s on 8 vCPUs (AMD EPYC).", "r²SCAN+rVV10 relaxation of a clean slab (64 atoms): 1,197 s on 16 vCPUs (AMD EPYC).", "PBEsol relaxation of a bulk metal in the DFT code (1 atoms): 8 s on 8 vCPUs (AMD EPYC).", "PBEsol relaxation of a clean slab, 2 runs (64 atoms): 31 to 162 s each on 16 vCPUs (AMD EPYC).", "search for sites and paths on the learned potential PET-MAD-S v1.6.0 (65 atoms): 236 s on 8 vCPUs (AMD EPYC).", "PBEsol single points that steer the search in the DFT code, 2 runs (65 atoms): 122 to 134 s each on 16 vCPUs (AMD EPYC).", "search for sites and paths on the learned potential PET-MAD-S v1.6.0, corrected to the DFT points so far, 2 runs (65 atoms): 156 to 219 s each on 8 vCPUs (AMD EPYC).", "PBEsol points that settle a minimum, and its search for lower states, in the DFT code, 2 runs (65 atoms): 269 to 325 s each on 16 vCPUs (AMD EPYC).", "PBEsol points that settle a saddle, and its search for lower states, in the DFT code (65 atoms): 247 s on 16 vCPUs (AMD EPYC).", "PBEsol single point of a clean slab, with the search for lower states, in the DFT code (64 atoms): 168 s on 16 vCPUs (AMD EPYC).", "PBEsol states of a free atom in the DFT code (1 atoms): 10 s on 8 vCPUs (AMD EPYC).", "PBEsol single points for the adatom's vibrations in the DFT code, 2 runs (65 atoms): 140 to 184 s each on 16 vCPUs (AMD EPYC, Intel Xeon).", "r²SCAN+rVV10 single point of a clean slab, with the search for lower states, in the DFT code (64 atoms): 282 s on 16 vCPUs (AMD EPYC).", "r²SCAN+rVV10 states of a free atom in the DFT code (1 atoms): 25 s on 8 vCPUs (AMD EPYC).", "r²SCAN+rVV10 points that settle a minimum, and its search for lower states, in the DFT code, 2 runs (65 atoms): 603 to 606 s each on 16 vCPUs (AMD EPYC).", "r²SCAN+rVV10 points that settle a saddle, and its search for lower states, in the DFT code (65 atoms): 727 s on 16 vCPUs (AMD EPYC).", "RPBE relaxation of a bulk metal in the DFT code (1 atoms): 8 s on 8 vCPUs (AMD EPYC).", "RPBE relaxation of a clean slab, 2 runs (64 atoms): 42 to 255 s each on 16 vCPUs (AMD EPYC).", "RPBE single point of a clean slab, with the search for lower states, in the DFT code (64 atoms): 211 s on 16 vCPUs (AMD EPYC).", "RPBE states of a free atom in the DFT code (1 atoms): 9 s on 8 vCPUs (AMD EPYC).", "RPBE points that settle a minimum, and its search for lower states, in the DFT code, 2 runs (65 atoms): 331 to 356 s each on 16 vCPUs (AMD EPYC).", "RPBE points that settle a saddle, and its search for lower states, in the DFT code (65 atoms): 386 s on 16 vCPUs (AMD EPYC)."]}